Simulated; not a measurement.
{"formula": "LaMgRh", "space_group": "Pnma", "property": "electric field gradients and quadrupole couplings", "method": {"name": "r²SCAN", "program": "dft", "known_error": "In our tests on 74 crystals, 83 quadrupole couplings of various elements lay typically 10% from the measured ones, and within 25% four times in five, though small ones can be far off."}, "notes": ["The gradients are for atoms at rest. Vzz is the tensor's principal value of largest size. A coupling is the size of eQVzz/h, for the isotope's tabulated quadrupole moment Q (Stone, IAEA, INDC(NDS)-0833, 2021). A site's number counts its element's sites in the structure's order."], "caution": "Some of these results are doubtful; see the notes after them.", "structure": {"cell": {"a": 7.669, "b": 4.172, "c": 16.936}, "sites": [["La", "4c", 0.0485, 0.25, 0.2196], ["La", "4c", 0.167, 0.25, 0.4387], ["Mg", "4c", 0.1335, 0.25, 0.6479], ["Mg", "4c", 0.4946, 0.25, 0.5633], ["Rh", "4c", 0.2439, 0.25, 0.0616], ["Rh", "4c", 0.2552, 0.25, 0.8138]], "relaxed_in": "r²SCAN", "starting_structure": "a measured one from the Crystallography Open Database"}, "values": {"sites": {"La1": {"Vzz_1e21_V_per_m2": -4.22, "asymmetry": 0.08, "Vzz_axis": "along b", "isotope": "139La", "quadrupole_coupling_size_MHz": 21.0, "highest_NQR_line_MHz": 4.5}, "La2": {"Vzz_1e21_V_per_m2": 3.75, "asymmetry": 0.85, "Vzz_axis": "at 61° to its shortest bond (to Rh)", "isotope": "139La", "quadrupole_coupling_size_MHz": 18.7, "highest_NQR_line_MHz": 3.69}, "Mg1": {"Vzz_1e21_V_per_m2": 0.8, "asymmetry": 0.5, "isotope": "25Mg", "quadrupole_coupling_size_MHz": 3.85, "highest_NQR_line_MHz": 1.11}, "Mg2": {"Vzz_1e21_V_per_m2": -0.56, "asymmetry": 0.81, "isotope": "25Mg", "quadrupole_coupling_size_MHz": 2.68, "highest_NQR_line_MHz": 0.731}, "Rh1": {"Vzz_1e21_V_per_m2": -9.08, "asymmetry": 0.91}, "Rh2": {"Vzz_1e21_V_per_m2": 6.72, "asymmetry": 0.08}}}, "ground_state": {"method": "r²SCAN", "program": "dft", "energy_above_hull_meV_per_atom": 0, "magnetic_order": "none"}, "notes_on_the_results": {"notes": ["At Mg1, Mg2, Rh1 and Rh2, a coarser mesh of k-points may change the gradient by up to a quarter, or by 0.04 × 10²¹ V/m² where it is small.", "Where the asymmetry is near 1, Vzz's sign and axis say little."]}, "run_times": {"this_property": ["r²SCAN single point with electric field gradients, 2 runs (24 atoms): 18 s (180 k-points) and 57 s (360 k-points) on 16 vCPUs (AMD EPYC)."]}}